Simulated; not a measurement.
{"formula": "Ag2HgGeTeS3", "space_group": "Cm", "property": "second-order optical susceptibility", "method": {"name": "r²SCAN perturbation theory to third order, for the electrons at low frequency with the ions held, on the structure from r²SCAN+rVV10", "program": "The DFT code, with our own scripts for the figures over directions", "known_error": "The error of these figures isn't known, since our tests against measurement counted no such run."}, "notes": ["The response has local fields but no excitons, and keeps r²SCAN's own gap, which is about 0.3 eV on its k-mesh, though a mesh can miss the band edges.", "The values leave out spin–orbit coupling.", "The remaining notes are on the crystal's structure and ground state.", "r²SCAN+rVV10 puts Cu's and Ag's filled d levels too high, so such a compound's gap is typically 0.6 to 1.1 eV too narrow, and can close."], "caution": "Some of these results are doubtful; see the notes after them.", "values": {"powder_d_pm_per_V": null, "largest_d_with_pump_and_harmonic_polarised_alike_pm_per_V": null}, "structure": {"cell": {"a": 8.299, "b": 7.956, "c": 7.139, "beta": 124.1}, "sites": [["Ag", "4b", 0, 0.1998, 0], ["Hg", "2a", 0.4423, 0, 0.477], ["Ge", "2a", 0.9406, 0, 0.4612], ["Te", "2a", 0.3139, 0, 0.7557], ["S", "2a", 0.8216, 0, 0.6726], ["S", "4b", 0.3535, 0.2756, 0.2332]], "relaxed_in": "r²SCAN+rVV10", "starting_structure": "a calculated one from the Open Quantum Materials Database"}, "ground_state": {"method": "r²SCAN+rVV10", "program": "dft", "energy_above_hull_meV_per_atom": 41, "magnetic_order": "none"}, "notes_on_the_results": {"notes": ["This run failed a check, so its figures are only in these notes, as calculated, and aren't given as values. In r²SCAN+rVV10 the gap is only 0.23 eV, under our limit of 0.3 eV, below which a response of third order may be far off. In r²SCAN+rVV10 the least direct gap is only 0.32 eV, under our limit of 0.7 eV, below which a response of third order depends strongly on the gap, and may not be converged.", "d = χ⁽²⁾/2 in pm/V, with x along a, y along b and z normal to both: d₃₂ = +137, d₁₁ = +132, d₃₁ = +90.2, d₃₃ = +70.3, d₁₃ = +56.6, d₁₂ = +1.57, and symmetry gives the rest.", "Kurtz and Perry's root mean square over orientations, as for a powder, is 145 pm/V. With the pump and its harmonic polarised alike, d reaches 236 pm/V, at θ = 54° from z and φ = 0° from x.", "The electrons' refractive index at low frequency is 2.981 for light polarised at θ = 17° from z and φ = 180° from x; 2.985 along b; 3.055 at θ = 73° from z and φ = 0° from x (x lies along a, and z is normal to a and b). Miller's ratio, the powder's d over the cube of the mean susceptibility of 8.04, is 0.279 pm/V. The run bounds its own numerical error at 0.82 pm/V in an entry of d."]}, "run_times": {"this_property": ["r²SCAN DFPT Raman tensors and χ⁽²⁾ with their ground state (8 atoms, 4×4×4 k-mesh, 384-point k-mesh for the density and further k-points of its own for the field's response): 16 min on 16 vCPUs (Intel Xeon)."]}}